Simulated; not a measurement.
{"formula": "Na2CuP2O7", "space_group": "C2/c", "property": "effective masses", "method": {"name": "r²SCAN without spin–orbit coupling or phonons, as the bare bands' conductivity masses, averaged over each edge's carriers at 300 K", "program": "The DFT code and BoltzTraP2 26.3.1", "known_error": "We have no test on magnets or on bands as narrow as its electrons' and holes', whose masses depend strongly on the functional, and whose real carriers often hop as small polarons."}, "notes": ["A carrier's mass is the harmonic mean over directions.", "The distance to the next band is the least at one k-point, among the states within 0.1 eV of the edge.", "The moments are held in their order, which a real crystal may have lost at 300 K. Another order, even of nearly the same energy, can halve or double a heavy mass.", "Values are capped at 50 mₑ. A heavier mass is only rough, and the interpolation's noise can make it far too light.", "Coordinates of k are in the reciprocal axes of the conventional cell.", "The remaining notes are on the crystal's structure and ground state.", "r²SCAN can choose the wrong magnetic order, or give one to a crystal that really has none."], "caution": "Some of these results are doubtful; see the notes after them.", "values": {"electron_mass_mₑ": "over 50", "electron_masses_by_direction_mₑ": {"at 10° from a": "over 50", "along b": "over 50", "at 10° from the normal to the ab plane": "over 50"}, "electron_density_of_states_mass_mₑ": 26, "effective_density_of_conduction_states_at_300_K_per_cm3": 3.2e+21, "conduction_bottom_at": "zone-boundary point k = (1, 0, −0.5)", "distance_to_the_next_conduction_band_of_its_spin_eV": 2.73, "hole_mass_mₑ": 26, "hole_masses_by_direction_mₑ": {"at 10° from a": 16, "along b": 33, "at 10° from the normal to the ab plane": 43}, "hole_density_of_states_mass_mₑ": 16, "effective_density_of_valence_states_at_300_K_per_cm3": 1.7e+21, "valence_top_at": "near k = (0.13, 0.2, 0.13)", "distance_to_the_next_valence_band_of_its_spin_eV": 0.3}, "structure": {"cell": {"a": 14.594, "b": 5.749, "c": 7.984, "beta": 114.61}, "sites": [["Na", "8f", 0.2289, 0.1397, 0.2984], ["Cu", "4a", 0, 0, 0], ["P", "8f", 0.1052, 0.342, 0.8443], ["O", "4e", 0, 0.5179, 0.25], ["O", "8f", 0.1015, 0.2159, 0.0101], ["O", "8f", 0.1086, 0.1687, 0.6996], ["O", "8f", 0.1892, 0.4848, 0.3985]], "relaxed_in": "r²SCAN", "starting_structure": "a measured one from the Crystallography Open Database"}, "ground_state": {"method": "r²SCAN", "program": "dft", "energy_above_hull_meV_per_atom": 0, "magnetic_order": "antiferromagnetic"}, "notes_on_the_results": {"notes": ["Electrons, whose edge lies at the zone-boundary point k = (1, 0, −0.5): 68 mₑ at 10° from a, 110 along b and 140 at 10° from the normal to the ab plane, with a harmonic mean of 98. Their density-of-states mass, with all bands and valleys, is 25.6 mₑ. At the edge's own wavevector, the next band of its spin lies 3.91 eV higher. Among the states within 0.1 eV of the edge, that vertical distance falls to about 2.73 eV.", "The valence band comes within 0.02 eV of its top at a point near k = (0.14, 0.2, 0.13) too.", "The gap of these bands, 1.99 eV, is well under HSE06's, 4.32, but HSE06 can overstate the gaps of such compounds, so either may be the nearer.", "The remaining notes are on the crystal's structure and ground state.", "Without a U, the gap in r²SCAN of a compound with moments on an open d shell can be several times too narrow."]}, "run_times": {"this_property": ["r²SCAN single point with band energies, 5 runs (24 atoms, 135 k-points, spin-polarised): from 23 s (bands at 1 k-point) to 75 s (bands at 320 k-points) on 16 vCPUs (AMD EPYC), summing to 3.9 min.", "BoltzTraP2, band interpolation and Boltzmann transport (24 atoms, 8 bands, 98 irreducible k-points): 5 s on 4 vCPUs (AMD EPYC).", "Together these used 63 vCPU-minutes."]}}